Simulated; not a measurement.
{"formula": "Sb2TeS2", "space_group": "R-3m", "property": "Bader charges", "method": {"name": "r²SCAN+rVV10, with Bader's analysis of the density", "program": "our DFT code", "known_error": "In our tests on over 100 crystals, our DFT code's and VASP's mean charges of an element differed by 0.01 e in the median, and by about 0.3 e at most, in perchlorates, where our DFT code's match a calculation with all the electrons."}, "notes": ["A Bader charge is not an oxidation state: in a salt it's usually smaller, and in an alloy it also counts how the atoms share the space.", "Our own script averages the atoms' charges, and gives any maximum of the density on a bond between two like atoms of a non-metal or metalloid to those atoms.", "The values leave out spin–orbit coupling.", "The remaining notes are on the crystal's structure and ground state.", "Without spin–orbit coupling, a narrow gap in r²SCAN+rVV10 of a compound of Sb, Te, Hg or Tl can be too wide as well as too narrow.", "With spin–orbit coupling a gap in r²SCAN+rVV10 is usually too narrow, so it needn't be nearer the real one than the gap without."], "caution": "The crystal's structure or ground state is in some doubt; see the notes after the results.", "structure": {"cell": {"a": 4.026, "c": 28.829}, "sites": [["Sb", "6c", 0, 0, 0.4063], ["Te", "3a", 0, 0, 0], ["S", "6c", 0, 0, 0.2137]], "relaxed_in": "r²SCAN+rVV10", "starting_structure": "a calculated one from the Alexandria database"}, "values": {"mean_charges_e": {"Sb": 1.03, "Te": -0.54, "S": -0.76}, "mean_basin_volumes_Å3": {"Sb": 22.3, "Te": 32.5, "S": 28.9}}, "ground_state": {"method": "r²SCAN+rVV10", "program": "our DFT code", "energy_above_hull_meV_per_atom": 109, "magnetic_order": "none"}, "notes_on_the_results": {"notes": ["The remaining notes are on the crystal's structure and ground state.", "Another structure of this formula, one built by analogy with a form of Sb₂TeSe₂, in space group R3m, lies 65 meV per atom below the crystal."]}, "run_times": {"this_property": ["Our DFT code, r²SCAN+rVV10 single point with Bader charges (5 atoms, 392 k-points): 13 s on 4 vCPUs (AMD EPYC)."]}}